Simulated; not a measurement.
{"formula": "La2ScNiIr2Sn3", "space_group": "Amm2", "property": "relaxed structure and formation energy", "method": {"name": "r²SCAN", "program": "our DFT code", "known_error": "On alloys and other crystals with few anions or none in our tests, it missed measured formation enthalpies by 0.05 eV per atom and volumes by 1.5% on average. Its competing phases and elements may have used any of our builds. Put on one zero, their energies agreed within 0.13 meV per atom in nine of ten, but about one magnetic run in fifty ended in another state."}, "notes": ["A learned potential took the relaxation's first steps, and DFT finished it. No distortion of lower symmetry was looked for, except any that an order of spins or orbitals brings, so the crystal may be unstable against one.", "The values with spin–orbit coupling rest on a further run, with no atom moved. All the others leave it out. In our tests on six compounds, our DFT code and VASP differed by 0.01 eV per atom on average in the coupling's effect on the formation energy.", "The hull is built from a list of measured and predicted phases of these elements, in the same method. Most of those were relaxed by a learned potential and then loosely by DFT, which in a few left the potential's cell as it was.", "In our tests the cohesive energies of 22 transition metals missed by 0.4 eV per atom on average, and a compound carries its elements' errors in proportion.", "The states at the Fermi level are averaged over about 0.1 eV.", "A label such as Sn1 counts that element's sites, in the structure's order.", "Our list of phases has no other structure of this formula, so none was compared.", "r²SCAN puts grey tin, the reference for Sn, about 0.1 eV per atom too far below white tin, the metal (against the real difference in Mehl et al., arXiv:2010.07168). So a metal's formation energy can be about 0.1 eV too high for each Sn atom, as our fit to measured intermetallics also finds, with a wide scatter. That changes its energy above the hull only where elemental Sn is a competing phase."], "values": {"formation_energy_eV_per_atom": -0.757, "energy_above_hull_meV_per_atom": 97, "cohesive_energy_eV_per_atom": 5.26, "band_gap_eV": 0.0, "states_at_fermi_level_per_eV_per_atom": 0.46, "unenhanced_sommerfeld_coefficient_mJ_per_K2_per_mol_of_atoms": 1.08, "density_g_per_cm3": 9.63, "volume_Å3_per_atom": 21.49, "magnetic_order": "none", "formation_energy_with_spin_orbit_eV_per_atom": -0.746, "band_gap_with_spin_orbit_eV": 0.0, "states_at_fermi_level_with_spin_orbit_per_eV_per_atom": 0.46, "dimensions_of_bonding": 3, "is_polar": true, "nearest_neighbours_Å": {"Ni–Sn": 2.67, "Ir–Sn": 2.73, "Sc–Ir": 2.81, "La–Ni": 3.12}, "neighbours": {"La": "1 Ni at 3.12 Å, 4 Ir (2 at 3.13 and 2 at 3.16 Å), 6 Sn (2 at 3.22, 2 at 3.32 and 2 at 3.42 Å), 2 Sc at 3.80 and 3.94 Å and 4 La (2 at 3.93 and 2 at 4.04 Å)", "Sc": "4 Ir at 2.81 Å, 1 Ni at 2.92 Å, 6 Sn (4 at 3.28 and 2 at 3.39 Å) and 2 La at 3.80 Å", "Ni": "6 Sn (4 at 2.67 and 2 at 2.78 Å), 1 Sc at 2.92 Å and 2 La at 3.12 Å", "Ir": "3 Sn (1 at 2.73, 1 at 2.79 and 1 at 3.15 Å), 2 Sc at 2.81 Å and 4 La (2 at 3.13 and 2 at 3.16 Å)", "Sn1": "2 Ir at 2.73 Å, 2 Ni at 2.78 Å, 2 Sn at 3.15 Å, 4 La at 3.32 Å and 2 Sc at 3.39 Å", "Sn2": "2 Ni at 2.67 Å, 2 Ir at 2.79 and 3.15 Å, 2 Sn at 3.06 and 3.15 Å, 4 La (2 at 3.22 and 2 at 3.42 Å) and 2 Sc at 3.28 Å"}, "shortest_distances_of_other_pairs_Å": {"Ir–Ir": 3.64}, "lowest_mixture_of_other_formulas": [{"formula": "LaNiSn2", "space_group": "Cmcm", "share_of_atoms": 0.444, "formation_energy_eV_per_atom": -0.698, "structure_is_from": "the Materials Project"}, {"formula": "LaIrSn", "space_group": "P-62m", "share_of_atoms": 0.333, "formation_energy_eV_per_atom": -0.883, "structure_is_from": "the Materials Project"}, {"formula": "ScIr", "space_group": "Pm-3m", "share_of_atoms": 0.222, "formation_energy_eV_per_atom": -1.122, "structure_is_from": "the Materials Project"}], "energy_above_that_mixture_meV_per_atom": 97}, "structure": {"cell": {"a": 4.043, "b": 12.663, "c": 7.556}, "sites": [["La", "4d", 0, 0.2074, 0], ["Sc", "2a", 0, 0, 0.3888], ["Ni", "2a", 0, 0, 0.7759], ["Ir", "4e", 0.5, 0.1437, 0.2977], ["Sn", "2b", 0.5, 0, 0.0289], ["Sn", "4e", 0.5, 0.1208, 0.6645]], "relaxed_in": "r²SCAN", "before_relaxation": {"source": "a calculated one from the Open Quantum Materials Database", "space_group": "Amm2", "cell": {"a": 4.019, "b": 12.854, "c": 7.536}, "sites": [["La", "4d", 0, 0.2075, 0], ["Sc", "2a", 0, 0, 0.3821], ["Ni", "2a", 0, 0, 0.7776], ["Ir", "4e", 0.5, 0.1533, 0.2951], ["Sn", "2b", 0.5, 0, 0.0389], ["Sn", "4e", 0.5, 0.1199, 0.6627]]}}, "notes_on_the_results": {"notes": ["The formation energy is relative to double hcp La, hcp Sc (ferromagnetic in r²SCAN, unlike the real metal; the moments lower that metal by about 40 meV per Sc atom), ferromagnetic fcc Ni, fcc Ir and grey Sn.", "No lower state came from starting with parallel or opposed spins."]}, "run_times": {"relaxation_and_ground_state": ["The learned potential PET-OMat, first guess at the structure, which DFT may not use (9 atoms): 8 s on 4 vCPUs (Intel Xeon).", "Our DFT code, r²SCAN single point, 9 runs (9 atoms): from 14 s (180 k-points, light settings) to 38 s (180 k-points, spin-polarised, light settings) on 4 vCPUs (AMD EPYC), summing to 3.3 min.", "Our DFT code, r²SCAN single point, 4 runs (18 atoms, spin-polarised, light settings): from 20 s (96 k-points) to 39 s (144 k-points) on 16 vCPUs (AMD EPYC), summing to 1.9 min.", "Our DFT code, r²SCAN relaxation, 2 runs (9 atoms): 20 s (180 k-points, 8 steps) and 24 s (480 k-points, 6 steps) on 16 vCPUs (AMD EPYC).", "Our DFT code, r²SCAN single point with band energies (9 atoms, 240 k-points, bands at 205 k-points): 20 s on 16 vCPUs (Intel Xeon).", "Our DFT code, r²SCAN single point with density of states (9 atoms, 96 k-points, 768-point k-mesh for the density of states): 27 s on 16 vCPUs (Intel Xeon).", "Our DFT code, r²SCAN+SOC single point with density of states (9 atoms, 96 k-points, 768-point k-mesh for the density of states): 35 s on 16 vCPUs (AMD EPYC).", "Together these used 77 vCPU-minutes."]}}